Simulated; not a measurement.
{"formula": "Sr3OS2", "space_group": "P-3m1", "property": "band gap under pressure", "method": {"name": "r²SCAN, from cells of slightly less and more volume with the shape and atoms relaxed, at 0 K", "program": "dft", "known_error": "In our tests of r²SCAN on nine mostly stiff crystals without moments, the gap's dE/d ln V was on average 1.0 eV from the measured one and its dE/dP 7 meV per GPa, though a soft crystal's error per GPa can be many times that."}, "notes": ["The remaining notes are on the crystal's structure and ground state.", "The gap in r²SCAN is typically 20 to 30% too narrow, by our tests."], "values": {"gap_slope_with_pressure_meV_per_GPa": -34.5, "gap_slope_with_log_volume_eV": 2.09, "least_direct_gap_slope_with_log_volume_eV": 1.94, "hydrostatic_bulk_modulus_GPa": 60.5}, "structure": {"cell": {"a": 4.052, "c": 10.024}, "sites": [["Sr", "1a", 0, 0, 0], ["Sr", "2d", "1/3", "2/3", 0.361], ["O", "1b", 0, 0, 0.5], ["S", "2d", "1/3", "2/3", 0.8193]], "relaxed_in": "r²SCAN", "starting_structure": "a calculated one from the Open Quantum Materials Database"}, "ground_state": {"method": "r²SCAN", "program": "dft", "energy_above_hull_meV_per_atom": 103, "band_gap_eV": 2.86, "magnetic_order": "none"}, "notes_on_the_results": {"notes": ["With 2% less and more volume (steps of 0.02 in ln V), and the shape and atoms relaxed, the pressure changes by +1.26 and −1.16 GPa, which is a bulk modulus of 60.5 GPa. Each 1% of volume changes a by 0.34% and c by 0.32%.", "The r²SCAN gap changes by −43 meV when squeezed and by +41 meV when stretched, so dE/d ln V is 2.09 eV and dE/dP is −34.5 meV per GPa.", "The least direct gap changes by −40 meV when squeezed and by +38 meV when stretched, so its dE/d ln V is 1.94 eV and its dE/dP is −32.0 meV per GPa."]}, "run_times": {"this_property": ["r²SCAN relaxation in a fixed cell, 5 runs (6 atoms, 243 k-points): from 6 s (1 step) to 14 s (2 steps) on 4 vCPUs (Intel Xeon), summing to 50 s.", "r²SCAN single point with band energies, 3 runs (6 atoms, 72 k-points, bands at 34 k-points): 5 s each on 4 vCPUs (Intel Xeon), summing to 15 s.", "Together these used 4.3 vCPU-minutes."]}}